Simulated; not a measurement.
{"step": "Ru(C6H6)(tmm)* → Ru(CH2C(CH)CH2)(C6H6)* + H*", "covered_by": "tmm*, 5 in the cell, or 3.1 a nm²", "abbreviations": {"tmm": "trimethylenemethane, C4H6", "C6H6": "benzene, C6H6"}, "face": "Ru(0001)", "about": "Part of a network of reactions for the thermal atomic layer deposition of Ru on itself. The slab was cut from the crystal at rev-vdW-DF2's lattice (a = 2.711, c = 4.276 Å), and is 6.4 Å thick, with its lowest 50% of atoms held. In rev-vdW-DF2's tests of this slab with Cl, CO and an adatom, a finer k-mesh than the energies' moved an energy of adsorption by up to 0.01 eV (0.5%), a wider cell (where the site was the same) by 0.01 eV (0.6%), and more held layers by 0.07 eV (3.3%), where the percentages are of those energies' mean size.", "method": "Plane-wave PAW DFT in our DFT code. rev-vdW-DF2 made the structures and vibrations, from starts that learned potentials proposed, and r²SCAN+rVV10, optB88-vdW and RPBE are single points on those structures. optB88-vdW is close kin to rev-vdW-DF2, so their agreement shows little. RPBE has no dispersion, so it binds large fragments too weakly, to the slab and to each other. A star marks what is adsorbed. Energies are electronic, with no zero-point energy unless they say so. PET-MAD ran with D3 dispersion. The slab is Ru100, with its lowest 50 atoms held, in a cell of 1.59 nm² by 27.5 Å, with a dipole correction. Its k-mesh is 2×2 shifted for structures and 3×3 shifted for energies, which are extrapolated from a Gaussian smearing of 0.2 eV. Each energy had a search for lower electronic states. rev-vdW-DF2's also tested for a magnet, and the other methods have spin only where it found one. In a bond or a structure the slab's atoms are marked (s) and the layer's (l), and z is from the slab's highest atom under the layer alone. Atoms count as bonded within 1.22 times the sum of their covalent radii plus 0.1 Å, and hollows of different stacking aren't told apart. Wavenumbers are with the slab held still, so by the reduced mass the stretch of a bond to one of its atoms is too low, by up to about half where that atom is much the lighter. The layer is held still too, so the stretch of a heavy atom's bond to one of its light atoms can be several times too low. The layer's copies are spectators, and whatever the equation names is added to them. Every structure has that same count, which stay whole on the slab but are arranged anew, and its energy is taken against the layer alone, as its own search arranged it, which needn't be the lowest way. What is added can squeeze the spectators into the rest of a small cell, which can cost more than on a wide face at this coverage. Only a metal atom that is added, bare or in a complex, may bond to spectators, and not if one of its ligands is their like. Any other bond to one counts as another species, and so as another step. Whether such a layer would form, or last at a process's temperature, isn't tested here. Each reactant and product is at its lowest found, in a cell of its own with the whole layer. But Ru(C6H6)(tmm)* was sought by landing the free molecule, so a lower form may lie behind a barrier. A path may pass through such a form, and the values still count from the given one.", "the_layer_alone_in_rev-vdW-DF2": {"copies_by_their_bonds": {"C to 1 Ru (×4)": 3, "C to 1 Ru (×3)": 2}}, "search": "The learned potential PET-MAD began 18 scans and 40 guesses with the bonds half made, tried tops in 112 further arrangements of the spectators, and refined the lowest. DFT tried 1 of its lowest paths, and a lower one may exist. Moves between sites, of the spectators too, are taken to be faster than the step.", "known_errors": ["Against 15 barriers of small molecules on Ru, Rh, Ir and NiAl, derived from measurements (three are those of functionals that match molecular beams, one of them RPBE), the mean absolute error was 0.41 eV (46% of the mean size) in rev-vdW-DF2, 0.50 (55%) in r²SCAN+rVV10, 0.35 (39%) in optB88-vdW and 0.16 (18%) in RPBE. On average rev-vdW-DF2 put the 7 from the gas 0.56 eV (77%) too low, the 5 splittings on the surface 0.29 eV (31%) too low and the 3 recombinations 0.28 eV (22%) too high. In rev-vdW-DF2, 29 differences between them of over 0.2 eV (0.87 on average) were 58% off, and 86% had the right sign. So rev-vdW-DF2 missed our pass mark (0.2 eV and 25%, with differences under 50% off and 85% right in sign). RPBE met it. Trends between faces are barely tested. No measured case had a halogen, a precursor or a large ligand, or was on Mo or a silicide.", "In all 26 whole reactions that were checked against tabulated enthalpies (of metal halides, carbonyls and RuO₄), all four methods put the way from the gaseous precursor to the film too far uphill, by a mean 1.6 to 1.9 eV a molecule (47% to 57% of the mean size). Their spread doesn't show this error, and how it's shared among the steps is unknown.", "That check is of clean faces. Among spectators only two values were checked, water's binding among O on Ru and CO's barrier to burning among O on Rh (with 0.44 of a layer, against the measured 0.5), and the mean absolute error was 0.18 eV (20% of the mean size) in rev-vdW-DF2, 0.33 (37%) in r²SCAN+rVV10, 0.18 (21%) in optB88-vdW and 0.27 (30%) in RPBE. These are too few for a pass.", "A lower arrangement may exist. A fragment that is no step's reactant has seldom had such a start.", "Of 161 random states and tops on covered faces, a search twice as long from another seed found one lower by over 0.1 eV for 29 (18%), by 1.12 eV at most, and only a higher one for 25. It found one for 1 of the 2 that had none.", "In 14 random cases with no spin in the narrower cells, VASP's r²SCAN+rVV10 gave the saddles' heights over their two ends within 0.008 eV of this program's on average (1.0% of their mean size), and 0.04 eV at worst."], "outcome": "The top is a saddle that was converged on DFT's forces, with a negative curvature along its mode. DFT relaxations from its two sides gave the structures before and after it. Those could stop at 0.05 eV/Å, so either may be a shelf and no true minimum.", "top_above_the_reactants_eV": {"covered": {"rev-vdW-DF2": 2.16, "r²SCAN+rVV10": 2.16, "optB88-vdW": 2.27, "RPBE": 3.23, "range": "1.07 eV, 44% of their mean size (0.11 eV without RPBE)"}, "clean": {"rev-vdW-DF2": 0.62, "r²SCAN+rVV10": 0.66, "optB88-vdW": 0.66, "RPBE": 0.4}}, "top_above_the_free_molecule_eV": {"covered": {"rev-vdW-DF2": 1.62, "r²SCAN+rVV10": 1.52, "optB88-vdW": 1.55, "RPBE": 3.56, "range": "2.04 eV, 99% of their mean size (0.10 eV without RPBE)", "signs": "agree"}, "clean": {"rev-vdW-DF2": -1.12, "r²SCAN+rVV10": -1.44, "optB88-vdW": -0.98, "RPBE": 0.59}}, "rise_of_the_top_from_the_clean_face_eV": {"rev-vdW-DF2": 2.73, "r²SCAN+rVV10": 2.95, "optB88-vdW": 2.53, "RPBE": 2.97, "range": "0.44 eV, 16% of their mean size (0.42 eV without RPBE)", "signs": "agree"}, "rates": {"about": "By transition-state theory, at kT/h over the highest in free energy of the top and the two sides, with no tunnelling, diffusion or count of equivalent paths. Where two fragments meet, a constant is per site, and is to be multiplied by both coverages. The adsorbate's atoms vibrate harmonically on a rigid slab, with imaginary modes and those under 50 cm⁻¹ raised to that, which understates the entropy of what is loosely bound. They leave out the layer's own vibrations and the entropy of its arrangements. The products apart have no energy here, so no rise to them is counted.", "°C": [200, 300, 400], "forward": {"rev-vdW-DF2_zero_point_change_to_the_top_eV": -0.2, "rev-vdW-DF2_prefactor_over_the_top_at_300_°C_per_s": "1.2e+12", "log10_rate_constant_per_s": {"rev-vdW-DF2": [-8.9, -5.2, -2.6], "r²SCAN+rVV10": [-8.9, -5.2, -2.6], "optB88-vdW": [-10.1, -6.2, -3.4], "RPBE": [-20.3, -14.6, -10.6], "range": [11.4, 9.4, 8.0], "range_without_RPBE": [1.2, 1.0, 0.8]}}, "from_the_gas": {"about": "Of an ideal gas that is trapped at every collision, and then either leaves or takes this step, on 15 sites a nm². It assumes a free way to where the path begins, which may be a ready hole in the layer, so the real chance may be orders of magnitude lower.", "collisions_per_site_and_s_at_10_Pa": [5300.0, 4800.0, 4400.0], "log10_chance_per_collision_if_the_way_in_is_free": {"rev-vdW-DF2": [-20.7, -17.8, -15.7], "r²SCAN+rVV10": [-19.7, -16.9, -15.0], "optB88-vdW": [-20.0, -17.2, -15.2], "RPBE": [-41.4, -34.9, -30.2], "range": [21.7, 18.0, 15.2], "range_without_RPBE": [1.0, 0.9, 0.7]}}}, "in_rev-vdW-DF2": {"apart": {"Ru(C6H6)(tmm)*": "it lies clear of the slab"}, "along_the_path": {"before": {"eV_against_the_top_on_the_structures_mesh": -2.16, "parting_C6–H8_Å": 1.09, "bonded": "it lies clear of the slab"}, "top": {"eV_against_the_top_on_the_structures_mesh": 0.0, "parting_C6–H8_Å": 1.68, "bonded": "C to 1 Ru; H to 1 Ru"}, "after": {"eV_against_the_top_on_the_structures_mesh": -0.39, "parting_C6–H8_Å": 2.31, "bonded": "C to 1 Ru; H to 3 Ru"}}, "at_the_top": {"bonds_to_the_slab_Å": {"C6–Ru(s)": [2.1], "H8–Ru(s)": [1.71]}, "own_bonds_Å": {"Ru1–C2": 2.13, "Ru1–C5": 2.16, "C2–C5": 1.45, "C5–C6": 1.42, "Ru1–C9": 2.12, "C5–C9": 1.46, "Ru1–C12": 2.29, "Ru1–C14": 2.3, "C12–C14": 1.42, "Ru1–C16": 2.28, "C14–C16": 1.42, "Ru1–C18": 2.17, "C16–C18": 1.42, "Ru1–C20": 2.16, "C18–C20": 1.43, "Ru1–C22": 2.19, "C12–C22": 1.42, "C20–C22": 1.43}, "bader_charge_e": -0.21, "bader_charges_e": {"Ru1": 0.64, "C2": -0.15, "C5": -0.08, "C6": -0.23, "C9": -0.16, "C12": -0.09, "C14": -0.08, "C16": -0.08, "C18": -0.07, "C20": -0.08, "C22": -0.07}, "work_function_eV": {"the_layer_alone": 4.09, "with_it": 3.75}, "wavenumbers_cm-1": "843i 28 42 47 72 89 112 135 204 239 277 332 346 357 406 414 423 461 465 501 549 588 597 609 632 719 728 752 761 813 831 885 887 904 907 922 941 950 966 989 990 995 1000 1092 1121 1122 1129 1249 1311 1360 1376 1411 1418 1418 1444 1478 1482 1553 2988 2998 3063 3084 3088 3094 3101 3102 3109 3111 3129", "to_the_nearest_spectators_Å": ["H4–H(l) 1.69", "H7–H(l) 1.73", "C6–H(l) 2.26"], "structure_Å": "Ru1 0.00 0.00 4.95; C2 -1.41 -1.42 4.23; H3 -1.73 -2.11 5.01; H4 -2.24 -1.01 3.65; C5 -0.13 -1.68 3.60; C6 0.38 -1.43 2.30; H7 1.45 -1.29 2.36; H8 -0.68 -0.53 1.36; C9 0.82 -1.93 4.68; H10 0.50 -2.65 5.45; H11 1.89 -1.99 4.46; C12 -0.79 2.11 5.40; H13 -1.44 2.74 4.80; C14 0.62 2.19 5.26; H15 1.05 2.89 4.55; C16 1.49 1.36 6.02; H17 2.57 1.43 5.89; C18 0.92 0.38 6.88; H19 1.57 -0.31 7.41; C20 -0.50 0.27 7.03; H21 -0.92 -0.49 7.69; C22 -1.35 1.13 6.26; H23 -2.43 1.00 6.31; Ru(s) 0.19 -1.45 0.21; H(l) -2.96 -0.20 2.36; H(l) 3.06 -1.88 2.65; H(l) 0.80 -3.63 2.56"}}, "notes": ["Ru(C6H6)(tmm)* is bound differently on the clean face (C to 1 Ru (×3)), so the two faces' values are of unlike states.", "In RPBE the reactant lies above the free molecule at this structure, so barriers and rates from that state mean little there."], "run_times": ["a search for a fragment's layers with the learned potential PET-MAD (180 atoms): 4,801 s on 16 vCPUs (Intel Xeon).", "anneals by molecular dynamics, and relaxations with a learned potential, and not DFT (150 atoms): 109 s on one shared H100.", "relaxations with a learned potential, and not DFT (150 atoms): 3 s on one shared H100.", "rev-vdW-DF2 relaxation of a slab in our DFT code, 4 runs (150 atoms): 424 to 1,070 s each on 16 vCPUs (Intel Xeon).", "rev-vdW-DF2 single point on a slab in our DFT code, with a search for lower electronic states, 3 runs (150 atoms): 98 to 1,345 s each on 16 vCPUs (AMD EPYC).", "a search for a fragment's poses with the learned potential PET-MAD (123 atoms): 1,322 s on 16 vCPUs (AMD EPYC).", "a search for a step's saddles with the learned potential PET-MAD, 2 runs (123 to 173 atoms): 3,734 to 6,680 s each on 16 vCPUs (AMD EPYC, Intel Xeon).", "a search for a fragment's poses among spectators with the learned potential PET-MAD (173 atoms): 988 s on 16 vCPUs (AMD EPYC).", "rev-vdW-DF2 search for a saddle and its ends in our DFT code, with the learned potential PET-MAD choosing the steps (173 atoms): 1,983 s on 16 vCPUs (AMD EPYC).", "r²SCAN+rVV10 single point on a slab in our DFT code, with a search for lower electronic states, 2 runs (150 to 173 atoms): 613 to 1,213 s each on 16 vCPUs (AMD EPYC, Intel Xeon).", "optB88-vdW single point on a slab in our DFT code, with a search for lower electronic states, 2 runs (150 to 173 atoms): 156 to 289 s each on 16 vCPUs (AMD EPYC, Intel Xeon).", "RPBE single point on a slab in our DFT code, with a search for lower electronic states, 2 runs (150 to 173 atoms): 133 to 181 s each on 16 vCPUs (Intel Xeon).", "a run of our DFT code that needed more memory (173 atoms): 399 s on 16 vCPUs (AMD EPYC).", "rev-vdW-DF2 single point on a slab in our DFT code, with a search for lower electronic states (173 atoms): 494 s on 32 vCPUs (AMD EPYC).", "rev-vdW-DF2 force constants of an adsorbate by finite differences in our DFT code, 4 runs (173 atoms): 1,402 to 2,747 s each on 16 vCPUs (AMD EPYC, Intel Xeon)."]}